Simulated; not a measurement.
{"formula": "Cs3Tl2AgBr9", "space_group": "P-3m1", "property": "plasma frequency and Fermi velocity", "method": {"name": "r²SCAN+rVV10", "program": "The DFT code and BoltzTraP2 26.3.1", "known_error": "In our tests on 28 metals, its plasma frequencies missed the measured ones by 13% in the median and were mostly too high, most of all in the magnets Fe and FeSn, at 1.7 and 2.6 times the measured."}, "notes": ["BoltzTraP2 interpolated the bands from 131 irreducible k-points. The sums over the Fermi surface are at 300 K, without spin–orbit coupling. The plasma frequency is Drude's, unscreened. All electrons are taken to have one mean free path λ, which isn't calculated. Correlations that make electrons heavier are left out."], "caution": "The crystal's structure or ground state is in some doubt; see the notes after the results.", "structure": {"cell": {"a": 7.89, "c": 9.678}, "sites": [["Cs", "1a", 0, 0, 0], ["Cs", "2d", "1/3", "2/3", 0.3383], ["Tl", "2d", "1/3", "2/3", 0.8223], ["Ag", "1b", 0, 0, 0.5], ["Br", "3e", 0.5, 0, 0], ["Br", "6i", 0.1625, 0.8375, 0.6651]], "relaxed_in": "r²SCAN+rVV10", "starting_structure": "a calculated one from the Alexandria database"}, "values": {"plasma_frequency_eV": 2.01, "rms_fermi_velocity_1e5_m_per_s": 7.72, "resistivity_times_mean_free_path_1e-16_ohm_m2": 95.8, "lowest_plasma_frequency_eV": 1.71, "highest_plasma_frequency_eV": 2.15, "resistivity_times_mean_free_path_along_best_axis_1e-16_ohm_m2": 83.0, "resistivity_times_mean_free_path_along_worst_axis_1e-16_ohm_m2": 139}, "ground_state": {"method": "r²SCAN+rVV10", "program": "dft", "energy_above_hull_meV_per_atom": 0, "magnetic_order": "none"}, "notes_on_the_results": {"notes": ["The plasma frequency is 2.15 eV in the ab plane and 1.71 along c, with a root mean square of 2.01. On their own k-mesh, these sums have 0.090 states per eV and atom at the Fermi level.", "The resistivity times λ is 83.0 × 10⁻¹⁶ Ω m² in the ab plane and 139 along c, with a harmonic mean of 95.8.", "The remaining notes are on the crystal's structure and ground state.", "In our runs, under 1% of the halogen-rich crystals that began from a measured structure were metals without moments. So the real crystal may distort, split its valences or take moments, and have a gap, though HSE06 seldom opened one in such a metal's own structure."]}, "run_times": {"this_property": ["r²SCAN+rVV10 single point with band energies, 5 runs (15 atoms, 100 k-points): from 11 s (bands at 24 k-points) to 61 s (bands at 320 k-points) on 16 vCPUs (Intel Xeon), summing to 2.6 min.", "BoltzTraP2, band interpolation and Boltzmann transport, 3 runs (15 atoms, 2 bands): from 3 s (60 irreducible k-points) to 4 s (24 irreducible k-points) on 4 vCPUs (AMD EPYC), summing to 10 s.", "Together these used 43 vCPU-minutes."]}}